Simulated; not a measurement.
{"formula": "CoIn", "space_group": "P6/mmm", "property": "orbital make-up of the electronic states", "method": {"name": "r²SCAN, with Löwdin's projections of the states", "program": "our DFT code", "known_error": "In our tests on 61 crystals, our DFT code and VASP agreed within 0.05 eV on a centre and 1 point on a share nine times in ten, but another choice of orbitals often changes a share by 10 to 60% of itself, and typically moves a centre by 0.1 eV, or by 0.3 for an early metal's d and 0.7 for a metal's p."}, "notes": ["Our DFT code projects the states on free atoms' orbitals, made orthogonal by Löwdin's method, and our own script averages over energy, so counts and shares are approximate.", "A shell's centre is the mean energy of the middle 80% of its filled states, over all its element's atoms, and its marks are the means around their 10% and 90% points. Its count includes its share of the bonds, so a formally empty shell has one too.", "Energies are from the Fermi level, and states are counted down to −12 eV, or −17 for In 5s and In 5p. A shell may have gaps between its marks, so its centre is a mean and needn't be a level. Weight in a distant band can pull a mark far out, and the centre too.", "Densities of states are of both spins, and are converged to about 5%, except beside narrow peaks and in dips. Those at the Fermi level are averaged over about 0.1 eV, so beside a steep edge they take in its tail.", "The rest of the states lies in shells that aren't named, such as most elements' outer s, or in no orbital, as between the atoms. Most metals' empty p shells aren't projected on, so their neighbours' counts and shares take in part of that weight.", "These states are calculated without spin–orbit coupling, which would split In 5p.", "The remaining notes are on the crystal's structure and ground state.", "r²SCAN puts the magnetic metals Cr, Fe and Co too low in energy beside many of their compounds, so one that has been made can seem unstable, most of all where that element is among its competing phases.", "r²SCAN can give a metal moments that are too large, or that the real one lacks, and can choose the wrong order."], "structure": {"cell": {"a": 5.207, "c": 4.535}, "sites": [["Co", "3f", 0.5, 0, 0], ["In", "1a", 0, 0, 0], ["In", "2d", "1/3", "2/3", 0.5]], "relaxed_in": "r²SCAN", "starting_structure": "a calculated one from the Alexandria database"}, "values": {"filled_shells": {"Co 3d": {"electrons_per_atom": 7.8, "centre_eV": -2.59, "lower_mark_eV": -4.2, "upper_mark_eV": -1.1}, "In 5s": {"electrons_per_atom": 1.2, "centre_eV": -5.89, "lower_mark_eV": -8.8, "upper_mark_eV": -2.3}, "In 5p": {"electrons_per_atom": 2.2, "centre_eV": -3.39, "lower_mark_eV": -7.4, "upper_mark_eV": -0.8}}, "states_at_the_fermi_level_per_eV_per_atom": 0.53, "mean_states_per_eV_per_atom_in_ranges_from_the_fermi_level": {"−1.5 to 0 eV": 0.66, "−0.3 to 0 eV": 0.42, "0 to 0.3 eV": 0.62, "0 to 1.5 eV": 0.71}, "shares_at_the_fermi_level_percent": {"Co 3d": 66, "In 5p": 28, "In 5s": 2, "the rest": 3}, "states_at_the_fermi_level_per_eV_per_atom_of_its_element": {"Co 3d": 0.69, "In 5s": 0.025, "In 5p": 0.3}}, "ground_state": {"method": "r²SCAN", "program": "our DFT code", "energy_above_hull_meV_per_atom": 25, "magnetic_order": "ferromagnetic"}, "notes_on_the_results": {"notes": ["Within 1.5 eV of the Fermi level the density of states, per eV and atom and averaged over about 0.1 eV, is highest (1.31) at +0.85 eV. It stays above half of that from +0.18 to +1.03 eV. Within 1.5 eV of the Fermi level it is lowest (0.22) at −0.40 eV."]}, "run_times": {"this_property": ["Our DFT code, r²SCAN single point with density of states (6 atoms, 8×8×8 k-mesh, 15×15×15 k-mesh for the density of states, spin-polarised): 22 s on 16 vCPUs (AMD EPYC)."]}}